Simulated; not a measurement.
{"series": "Sb on B's site in BAs, at each charge, as a scatterer of heat", "what_changes": "the charge", "about": "These values are gathered from the members' own records, and the series may have further members that aren't given here. A pair of members is compared in the methods that have both. The methods disagree on it if two put it in opposite orders, each by more than any stated margin, and it's otherwise too close to tell if one is within that margin. Signs are counted likewise. A percentage is null where the mean size is within the margin. Agreement between methods doesn't show that they're right.", "quantities": [{"quantity": "the thermal resistivity that 1e20 defects per cm³ add at 300 K, in m K/kW", "methods_and_checks": ["Each value is from VASP's force constants in that method, our T-matrix for one defect, and phono3py's Boltzmann equation, with our own sum over the three lowest branches. HSE06 and PBEsol take part of their force constants from r²SCAN, so the three aren't independent. Scattering by free carriers is left out, and for dopants that give them the measured added resistivity is typically four times r²SCAN's. For other impurities r²SCAN's is typically off by a factor of 1.6, either way. Both missed our pass mark of 1.5. Defects nearly always lower the conductivity, so the tally of signs says little here."], "members": [{"member": "a charge of +2", "r²SCAN": 6.69, "HSE06": 6.38, "PBEsol": 6.45}, {"member": "a charge of +1", "note": "It's rough in HSE06, for a reason that its own record gives.", "r²SCAN": 9.2, "HSE06": 8.7, "PBEsol": 8.64}, {"member": "a charge of 0", "note": "It's rough in every method, for a reason that its own record gives.", "r²SCAN": 11.2, "HSE06": 10.6, "PBEsol": 10.5}], "agreement": {"all methods": {"on_each_member's_sign": {"agree": 3, "disagree": 0}, "on_each_pair's_order": {"agree": 3, "disagree": 0}}, "HSE06 against r²SCAN": {"on_each_member's_sign": {"agree": 3, "disagree": 0}, "on_each_pair's_order": {"agree": 3, "disagree": 0}, "mean_difference": -0.47, "mean_absolute_difference_as_percent_of_the_mean_size": 5.2, "mean_absolute_difference_in_changes_between_members_as_percent_of_their_mean_size": 6.4}, "PBEsol against r²SCAN": {"on_each_member's_sign": {"agree": 3, "disagree": 0}, "on_each_pair's_order": {"agree": 3, "disagree": 0}, "mean_difference": -0.5, "mean_absolute_difference_as_percent_of_the_mean_size": 5.5, "mean_absolute_difference_in_changes_between_members_as_percent_of_their_mean_size": 10.2}}}, {"quantity": "the fall in the conductivity, as a mean over directions, at 300 K with 1e20 defects per cm³, in per cent", "methods_and_checks": ["Each value is from VASP's force constants in that method, our T-matrix for one defect, and phono3py's Boltzmann equation, with our own sum over the three lowest branches. HSE06 and PBEsol take part of their force constants from r²SCAN, so the three aren't independent. Scattering by free carriers is left out, and for dopants that give them the measured added resistivity is typically four times r²SCAN's. For other impurities r²SCAN's is typically off by a factor of 1.6, either way. Both missed our pass mark of 1.5. Defects nearly always lower the conductivity, so the tally of signs says little here."], "members": [{"member": "a charge of +2", "r²SCAN": 90.6, "HSE06": 91.2, "PBEsol": 89.0}, {"member": "a charge of +1", "note": "It's rough in HSE06, for a reason that its own record gives.", "r²SCAN": 93.0, "HSE06": 93.4, "PBEsol": 91.5}, {"member": "a charge of 0", "note": "It's rough in every method, for a reason that its own record gives.", "r²SCAN": 94.2, "HSE06": 94.5, "PBEsol": 92.9}], "agreement": {"margin": 1.0, "all methods": {"on_each_member's_sign": {"agree": 3, "disagree": 0}, "on_each_pair's_order": {"agree": 3, "disagree": 0}}, "HSE06 against r²SCAN": {"on_each_member's_sign": {"agree": 3, "disagree": 0}, "on_each_pair's_order": {"agree": 3, "disagree": 0}, "mean_difference": 0.433, "mean_absolute_difference_as_percent_of_the_mean_size": 0.5, "mean_absolute_difference_in_changes_between_members_as_percent_of_their_mean_size": 8.3}, "PBEsol against r²SCAN": {"on_each_member's_sign": {"agree": 3, "disagree": 0}, "on_each_pair's_order": {"agree": 3, "disagree": 0}, "mean_difference": -1.47, "mean_absolute_difference_as_percent_of_the_mean_size": 1.6, "mean_absolute_difference_in_changes_between_members_as_percent_of_their_mean_size": 8.3}}}, {"quantity": "the guest's mean stiffness against being moved alone, as a change in per cent from that of the atom that it replaces", "methods_and_checks": ["Each value is from VASP's force constants in that method, our T-matrix for one defect, and phono3py's Boltzmann equation, with our own sum over the three lowest branches. HSE06 and PBEsol take part of their force constants from r²SCAN, so the three aren't independent. Scattering by free carriers is left out, and for dopants that give them the measured added resistivity is typically four times r²SCAN's. For other impurities r²SCAN's is typically off by a factor of 1.6, either way. Both missed our pass mark of 1.5."], "members": [{"member": "a charge of +2", "r²SCAN": 19.0, "HSE06": 17.0, "PBEsol": 13.0}, {"member": "a charge of +1", "note": "It's rough in HSE06, for a reason that its own record gives.", "r²SCAN": 6.0, "HSE06": 4.0, "PBEsol": 2.0}, {"member": "a charge of 0", "note": "It's rough in every method, for a reason that its own record gives.", "r²SCAN": -2.0, "HSE06": -4.0, "PBEsol": -5.0}], "agreement": {"margin": 2.0, "all methods": {"on_each_member's_sign": {"agree": 1, "disagree": 0, "too_close_to_tell": 2}, "on_each_pair's_order": {"agree": 3, "disagree": 0}}, "HSE06 against r²SCAN": {"on_each_member's_sign": {"agree": 2, "disagree": 0, "too_close_to_tell": 1}, "on_each_pair's_order": {"agree": 3, "disagree": 0}, "mean_difference": -2.0, "mean_absolute_difference_as_percent_of_the_mean_size": 22.2, "mean_absolute_difference_in_changes_between_members_as_percent_of_their_mean_size": 0.0}, "PBEsol against r²SCAN": {"on_each_member's_sign": {"agree": 1, "disagree": 0, "too_close_to_tell": 2}, "on_each_pair's_order": {"agree": 3, "disagree": 0}, "mean_difference": -4.33, "mean_absolute_difference_as_percent_of_the_mean_size": 48.1, "mean_absolute_difference_in_changes_between_members_as_percent_of_their_mean_size": 14.3}}}]}